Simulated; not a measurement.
{"material": "amorphous SiO₂/largely crystalline HfO₂ with an oxide layer of 50% Al and 50% Po", "family": "dipole layers between amorphous silica and largely crystalline hafnia", "design": {"dopant": "Al", "codopant": "Po", "share": 50}, "added_cations_1e14_per_cm2": {"Al": 3.63, "Po": 3.63}, "method": "Learned potentials made this structure. NEP89 quenched the two films, and PET-MAD relaxed them, and then, with every mass set to 25 u, melted the middle of the stack at 5000 K, held it at 3200 K for 4.5 ps, cooled it to 1400 K in 9 ps and then to 100 K, and relaxed it. r²SCAN at 500 eV (PAW, Γ point, dipole correction) then relaxed it for up to 12 steps, towards 0.12 eV/Å. Atoms tagged 0 stayed where the potentials put them, and those tagged 2 moved as one body. The undoped stacks' and crystalline oxides' values were calculated beforehand in the DFT code, with the same PAW files. A threshold shift is the vacuum step of a blank, which is the same stack with a layer of HfO₂, less this stack's.", "check_against_measurements": "This method missed its check: for six elements, differences between mean shifts were 0.32 V off, where 0.25 was allowed and predicting no change gives 0.44. That supports a large change's direction, and not its size. The other quantities are unchecked. Measured with Al alone, in other stacks: +40 mV for each 10¹⁴/cm² (Suarez-Segovia et al., IEEE Electron Device Letters), and +0.12 V for 0.56 nm of its oxide (Zheng et al., IEEE Transactions on Electron Devices, 2022). No measured shift was compared for Po.", "limits": "There is no silicon channel, gate metal or fixed charge, and the layer was put at the interface by hand. The potentials have no explicit long-range electrostatics. PET-MAD's energies favour large dipoles more than r²SCAN's do, so it probably exaggerates differences between layers. The slab's free faces can set its gap. The melt's height is fixed by an assumed volume for each oxide, which the added thickness mostly repeats.", "note": "This is one small glass. Its step scatters from glass to glass by 0.6 to 1.2 V, depending on the layer, so only the mean of many is a prediction. A state's shares are as the DFT code divides it among the atoms, and another division would give other shares.", "zero_of_the_shifts": "The blank only adds HfO₂ to HfO₂, which should shift nothing, yet its vacuum step lies 0.26 ± 0.05 V from that of the stack with no layer, for an unknown cause. So the zero of these shifts is unsure by about that much, and those from the blank were mostly more negative than the measured ones.", "threshold_shift_of_all_cells_V": {"mean": -0.625, "standard_error": 0.078, "cells": 123, "mean_from_the_stack_with_no_layer": -0.358}, "r2SCAN": {"vacuum_step_hafnia_less_silica_eV": 0.386, "slab_gap_eV": 2.448, "highest_filled_state_shares": {"O": 0.96, "Si": 0.0, "Hf": 0.04, "Po": 0.0, "Al": 0.0}, "lowest_empty_state_shares": {"O": 0.48, "Si": 0.03, "Hf": 0.0, "Po": 0.49, "Al": 0.0}, "threshold_shift_V": -1.336, "largest_force_left_eV_per_angstrom": 0.434, "dopants": {"Al": {"effective_coordination_number": 4.18, "oxygen_bond_angstrom": 1.791, "share_of_its_oxygens_on_Si": 0.47, "share_of_its_oxygens_on_Hf": 0.41}, "Po": {"effective_coordination_number": 3.87, "oxygen_bond_angstrom": 2.106, "share_of_its_oxygens_on_Si": 0.31, "share_of_its_oxygens_on_Hf": 0.46}}, "Si_O_Si_bridges": 42, "oxygens_on_one_Si": 12, "O_O_bonds": 0}, "structure_from_the_learned_potentials": {"cell_angstrom": [10.5, 10.5, 29.0], "elements": "O O O O Si O O Si O O O Si O O Si O O Si O O O O O O O O O O Si O Si O Si O O Si O Si O O O O Si O Si O O Si O O Si Si Si O O Si O O O O O Si Si O Si Si O Si Si Si O O O O O O O O O O Hf Hf Hf Hf Hf O Hf O O Hf Hf O O O O O O O O Hf O O O Hf Hf O Hf O O Hf Hf O Hf O O Hf O O O O O O Hf O O Hf Hf Hf O O Hf Hf Hf O Hf O O O O O O O O O O O O Po O O O Al O O Po O O Al Al O O Al O O Po Po", "tags": "0100001010110000100011001011011001110111011010101010100011111110001101102121212122212111221212222211221212211112222121111221121121112222111112211111111111111111111111", "positions_angstrom": [[1.927, 1.31, 7.615], [0.317, 7.201, 14.863], [3.949, 4.829, 5.844], [0.362, 1.265, 5.494], [1.901, 1.433, 5.982], [4.692, 8.739, 5.359], [2.863, 2.544, 13.809], [2.369, 4.428, 5.973], [1.608, 0.494, 12.389], [0.579, 6.617, 7.417], [10.313, 6.369, 12.392], [7.674, 4.414, 9.64], [9.398, 4.539, 7.194], [5.057, 4.369, 8.044], [8.849, 8.543, 6.039], [2.846, 0.21, 5.467], [0.7, 8.768, 11.742], [0.757, 1.27, 8.731], [10.086, 7.746, 5.318], [2.122, 8.178, 5.838], [8.282, 9.559, 11.93], [8.823, 3.719, 10.61], [7.41, 8.107, 5.406], [7.438, 3.297, 8.42], [4.6, 2.516, 9.925], [5.612, 6.641, 6.653], [4.752, 7.952, 9.511], [1.858, 6.663, 10.779], [5.364, 5.053, 6.613], [5.319, 1.786, 14.667], [5.203, 1.223, 10.682], [6.166, 9.104, 7.478], [8.04, 3.655, 6.943], [0.671, 3.588, 11.927], [0.218, 5.012, 9.533], [8.6, 7.459, 9.048], [9.86, 1.13, 7.926], [1.677, 9.932, 11.159], [3.165, 9.34, 11.06], [0.509, 2.518, 9.66], [2.357, 2.89, 5.42], [7.51, 8.434, 9.759], [10.197, 5.927, 13.978], [6.804, 4.389, 6.132], [4.035, 1.483, 13.72], [1.598, 4.3, 7.429], [7.446, 6.907, 11.852], [5.981, 8.136, 6.17], [5.753, 9.012, 11.686], [1.528, 5.65, 5.219], [4.421, 8.317, 11.062], [9.491, 1.085, 6.339], [4.868, 4.086, 9.627], [8.904, 10.156, 5.888], [3.611, 9.394, 7.665], [0.962, 7.053, 5.9], [6.78, 1.466, 11.047], [9.934, 7.504, 9.953], [8.06, 5.9, 9.042], [1.082, 0.034, 9.77], [6.257, 4.503, 10.39], [7.236, 8.403, 11.367], [3.098, 5.828, 11.447], [8.875, 8.168, 7.613], [4.966, 9.235, 8.556], [0.256, 5.11, 7.932], [3.648, 4.936, 10.206], [10.486, 3.763, 10.544], [3.306, 9.262, 6.066], [0.421, 7.242, 11.203], [5.127, 0.041, 9.547], [8.444, 2.309, 6.119], [2.563, 6.6, 23.719], [4.724, 5.671, 18.001], [2.559, 1.351, 23.722], [3.945, 0.008, 17.552], [6.061, 9.04, 23.778], [2.5, 5.588, 20.153], [4.308, 1.39, 21.768], [7.814, 1.816, 15.496], [9.562, 5.229, 22.248], [4.311, 2.644, 23.352], [0.812, 7.892, 23.35], [9.31, 4.57, 18.28], [7.81, 7.893, 23.349], [5.865, 5.882, 14.32], [0.833, 6.709, 19.637], [9.357, 0.199, 20.161], [7.81, 1.393, 21.767], [0.812, 2.642, 23.35], [1.448, 6.928, 16.408], [2.562, 9.041, 23.781], [0.528, 0.195, 17.679], [0.813, 4.114, 21.962], [0.807, 1.392, 21.766], [2.562, 3.792, 23.779], [9.56, 6.597, 23.72], [7.808, 6.643, 21.765], [8.869, 9.906, 15.367], [9.697, 1.306, 16.422], [6.06, 6.6, 23.72], [9.562, 3.788, 23.773], [4.388, 3.085, 19.373], [2.564, 10.479, 22.253], [9.574, 9.445, 18.646], [6.061, 1.351, 23.722], [6.061, 5.229, 22.249], [3.544, 10.49, 14.489], [9.795, 5.271, 20.078], [7.558, 7.059, 19.676], [5.91, 4.036, 18.562], [7.811, 9.366, 21.962], [6.061, 10.48, 22.252], [9.562, 9.037, 23.773], [6.062, 3.791, 23.776], [7.749, 1.354, 19.538], [4.309, 6.641, 21.763], [5.814, 7.941, 19.742], [5.042, 7.811, 16.268], [2.885, 5.822, 15.759], [6.091, 5.389, 20.152], [4.311, 4.114, 21.962], [4.311, 7.891, 23.35], [6.107, 0.345, 20.11], [2.736, 7.918, 19.131], [7.812, 2.644, 23.35], [2.206, 9.68, 18.23], [4.455, 1.149, 19.348], [4.311, 9.364, 21.963], [0.63, 8.205, 17.996], [4.805, 5.71, 15.92], [4.271, 6.695, 19.672], [9.563, 10.479, 22.25], [0.815, 9.365, 21.963], [2.562, 5.229, 22.249], [7.811, 4.116, 21.961], [8.486, 0.574, 17.863], [7.738, 5.771, 18.048], [7.856, 3.318, 19.18], [2.537, 8.798, 16.202], [0.514, 5.714, 17.796], [9.562, 1.347, 23.722], [0.81, 6.64, 21.765], [7.144, 8.307, 14.052], [4.174, 6.975, 11.869], [9.867, 3.073, 17.148], [7.834, 8.579, 18.216], [7.174, 8.177, 16.145], [8.972, 1.405, 12.965], [4.507, 1.12, 12.169], [9.539, 7.86, 19.956], [1.725, 3.818, 13.326], [2.82, 5.025, 12.757], [5.789, 3.944, 16.47], [8.717, 0.916, 11.083], [0.563, 4.636, 14.376], [8.634, 5.838, 14.306], [6.204, 2.253, 16.162], [7.242, 6.553, 13.544], [6.13, 9.994, 15.894], [0.744, 1.123, 15.073], [4.307, 9.516, 16.065], [2.734, 0.176, 19.901], [6.083, 1.856, 17.929], [1.43, 9.991, 14.253], [7.422, 0.208, 14.138]]}, "structure_after_r2SCAN": {"cell_angstrom": [10.5, 10.5, 29.0], "elements": "O O O O Si O O Si O O O Si O O Si O O Si O O O O O O O O O O Si O Si O Si O O Si O Si O O O O Si O Si O O Si O O Si Si Si O O Si O O O O O Si Si O Si Si O Si Si Si O O O O O O O O O O Hf Hf Hf Hf Hf O Hf O O Hf Hf O O O O O O O O Hf O O O Hf Hf O Hf O O Hf Hf O Hf O O Hf O O O O O O Hf O O Hf Hf Hf O O Hf Hf Hf O Hf O O O O O O O O O O O O Po O O O Al O O Po O O Al Al O O Al O O Po Po", "tags": "0100001010110000100011001011011001110111011010101010100011111110001101102121212122212111221212222211221212211112222121111221121121112222111112211111111111111111111111", "positions_angstrom": [[1.927, 1.31, 7.615], [-0.002, 7.248, 14.86], [3.949, 4.829, 5.844], [0.362, 1.265, 5.494], [1.901, 1.433, 5.982], [4.692, 8.739, 5.359], [2.796, 2.656, 13.7], [2.369, 4.428, 5.973], [1.364, 0.632, 12.322], [0.579, 6.617, 7.417], [10.196, 6.406, 12.385], [7.656, 4.424, 9.633], [9.398, 4.539, 7.194], [5.057, 4.369, 8.044], [8.849, 8.543, 6.039], [2.846, 0.21, 5.467], [0.639, 8.798, 11.761], [0.757, 1.27, 8.731], [10.086, 7.746, 5.318], [2.122, 8.178, 5.838], [8.198, 9.672, 11.934], [8.814, 3.735, 10.586], [7.41, 8.107, 5.406], [7.438, 3.297, 8.42], [4.522, 2.561, 9.876], [5.612, 6.641, 6.653], [4.712, 8.003, 9.56], [1.794, 6.676, 10.812], [5.364, 5.053, 6.613], [5.182, 1.839, 14.577], [5.131, 1.269, 10.636], [6.166, 9.104, 7.478], [8.04, 3.655, 6.943], [0.691, 3.673, 11.875], [0.202, 5.044, 9.52], [8.569, 7.481, 9.061], [9.86, 1.13, 7.926], [1.575, 10.0, 11.195], [3.083, 9.438, 11.086], [0.495, 2.535, 9.638], [2.357, 2.89, 5.42], [7.469, 8.446, 9.775], [10.035, 5.925, 13.964], [6.804, 4.389, 6.132], [3.9, 1.534, 13.632], [1.598, 4.3, 7.429], [7.335, 7.063, 11.994], [5.981, 8.136, 6.17], [5.687, 9.119, 11.709], [1.528, 5.65, 5.219], [4.341, 8.427, 11.096], [9.491, 1.085, 6.339], [4.837, 4.129, 9.637], [8.904, 10.156, 5.888], [3.611, 9.394, 7.665], [0.962, 7.053, 5.9], [6.702, 1.54, 10.992], [9.899, 7.528, 9.955], [8.027, 5.92, 9.048], [1.024, 0.025, 9.747], [6.242, 4.504, 10.388], [7.17, 8.508, 11.38], [3.061, 5.906, 11.494], [8.875, 8.168, 7.613], [4.966, 9.235, 8.556], [0.256, 5.11, 7.932], [3.662, 5.01, 10.271], [10.477, 3.79, 10.514], [3.306, 9.262, 6.066], [0.363, 7.28, 11.233], [5.1, 0.074, 9.508], [8.444, 2.309, 6.119], [2.256, 6.898, 23.632], [4.496, 5.944, 17.834], [2.252, 1.649, 23.635], [3.639, 0.303, 17.437], [5.754, 9.338, 23.691], [2.192, 5.902, 20.05], [4.001, 1.688, 21.681], [7.598, 1.989, 15.493], [9.254, 5.527, 22.161], [4.004, 2.942, 23.265], [0.505, 8.19, 23.263], [9.023, 4.859, 18.219], [7.503, 8.191, 23.262], [5.75, 6.336, 14.533], [0.513, 7.016, 19.588], [9.026, 0.46, 20.072], [7.503, 1.691, 21.68], [0.504, 2.94, 23.264], [1.139, 7.243, 16.407], [2.254, 9.339, 23.694], [0.274, 0.528, 17.687], [0.505, 4.412, 21.875], [0.5, 1.69, 21.679], [2.254, 4.09, 23.692], [9.252, 6.895, 23.633], [7.501, 6.941, 21.678], [9.18, 10.383, 15.153], [9.589, 1.655, 16.424], [5.752, 6.897, 23.633], [9.254, 4.086, 23.686], [4.143, 3.393, 19.275], [2.256, 10.777, 22.166], [9.267, 9.734, 18.542], [5.754, 1.648, 23.635], [5.754, 5.527, 22.162], [3.3, 10.622, 14.374], [9.458, 5.598, 20.004], [7.28, 7.31, 19.6], [5.666, 4.285, 18.432], [7.503, 9.664, 21.875], [5.754, 10.777, 22.165], [9.254, 9.335, 23.686], [5.754, 4.089, 23.69], [7.456, 1.616, 19.456], [4.002, 6.938, 21.676], [5.538, 8.19, 19.519], [4.374, 8.043, 16.11], [2.441, 5.971, 15.762], [5.787, 5.659, 20.033], [4.004, 4.412, 21.875], [4.003, 8.189, 23.263], [5.803, 0.619, 20.009], [2.508, 8.15, 18.904], [7.504, 2.942, 23.263], [1.937, 9.976, 18.183], [4.164, 1.452, 19.281], [4.004, 9.662, 21.876], [0.345, 8.528, 17.985], [4.35, 5.838, 15.836], [3.984, 6.93, 19.576], [9.255, 10.777, 22.163], [0.508, 9.663, 21.876], [2.254, 5.527, 22.162], [7.503, 4.413, 21.874], [8.236, 0.863, 17.752], [7.424, 6.004, 17.94], [7.589, 3.582, 19.076], [2.061, 9.185, 16.086], [0.184, 6.043, 17.757], [9.254, 1.645, 23.636], [0.503, 6.938, 21.678], [7.419, 8.42, 14.393], [4.1, 7.087, 11.91], [9.69, 3.447, 17.066], [7.621, 8.744, 17.974], [6.523, 8.128, 16.274], [8.778, 1.594, 12.94], [4.404, 1.161, 12.095], [9.202, 8.171, 19.88], [1.65, 3.915, 13.318], [2.785, 5.154, 12.843], [5.392, 4.098, 16.311], [8.618, 1.012, 11.113], [0.432, 4.657, 14.319], [8.474, 5.694, 14.241], [5.948, 2.426, 16.071], [7.216, 6.736, 13.693], [5.856, 10.065, 15.833], [0.739, 1.557, 15.139], [3.924, 9.8, 15.932], [2.464, 0.45, 19.835], [5.823, 2.11, 17.844], [1.043, 10.335, 14.302], [7.411, 0.295, 14.266]]}, "run_times": ["melt and quench of 2 cells with the learned potential PET-MAD, 64 runs (166 atoms): 2,505 to 5,119 s each on 4 vCPUs (AMD EPYC, Intel Xeon).", "r²SCAN relaxation, 127 runs (166 atoms): 404 to 3,787 s each on 16 vCPUs (AMD EPYC, Intel Xeon).", "HSE06 single point, 4 runs (166 atoms): 652 to 1,815 s each on 16 vCPUs (AMD EPYC, Intel Xeon)."]}